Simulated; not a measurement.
{"formula": "RbNaPu2Br8", "space_group": "P2/m", "property": "magnetic ground state among collinear orders", "method": {"name": "r²SCAN+rVV10", "program": "dft", "known_error": "On compounds of Ce, Yb and the actinides in our tests, it told rightly whether a magnet has a net moment or is an antiferromagnet in 29 of 41, and gave moments to 30 of 43 that have no magnetic order."}, "notes": ["The moments are spins alone, and a site's is that within a sphere whose radius is about 0.4 of its atom's shortest bond.", "The values with spin–orbit coupling rest on a further run, with no atom moved and the spins started along c. All the others leave it out. A small change in an actinide's spin doesn't show that the coupling matters little.", "A partly filled 5f shell has several states in r²SCAN, and a calculation can end in one that is up to 0.1 eV per atom above the lowest, with another gap and another ranking of the magnetic orders.", "The moments on plutonium are the spins alone, without the orbital moment, which opposes the spin and is usually as large or larger. The real moments on plutonium, and their order, may be quite different, or they may vanish. With five 5f electrons plutonium's real moment is about 1 μB at most, and with six it is zero, so a larger spin here doesn't mean a larger real moment.", "r²SCAN puts the filled 5f levels of plutonium too high and the empty ones too low, so the real gap may be much wider than r²SCAN's, as it was by 1.5 to 2 eV in our tests of three dioxides.", "With spin–orbit coupling a gap in r²SCAN+rVV10 is usually too narrow, so it needn't be nearer the real one than the gap without."], "caution": "Some of these results are doubtful; see the notes after them.", "structure": {"cell": {"a": 6.85, "b": 8.982, "c": 7.036, "beta": 93.21}, "sites": [["Rb", "1a", 0, 0, 0], ["Na", "1b", 0, 0.5, 0], ["Pu", "2l", 0.5, 0.2571, 0.5], ["Br", "2m", 0.2698, 0, 0.6165], ["Br", "2n", 0.263, 0.5, 0.6417], ["Br", "4o", 0.2697, 0.2766, 0.1583]], "relaxed_in": "r²SCAN+rVV10", "starting_structure": "a calculated one from the Alexandria database"}, "values": {"magnetic_order": "antiferromagnetic", "kind_of_order_is_decided_in_this_method": false, "net_moment_μB_per_formula_unit": 0.0, "site_moments_μB": {"Pu": [4.78, -4.78]}, "with_spin_orbit": {"sizes_of_spin_moments_μB": {"Pu": 4.61}}, "without_it_on_the_same_k_points": {"sizes_of_spin_moments_μB": {"Pu": 4.78}}, "list_of_orders": [{"order": "spins opposed in all of the Pu–Pu pairs at 4.36 Å, all at 4.62 Å, all at 6.85 Å and none at 7.04 Å", "energy_meV_per_magnetic_atom": -0.6}, {"order": "the ground state's order (spins opposed in all of the Pu–Pu pairs at 4.36 Å, all at 4.62 Å, none at 6.85 Å and none at 7.04 Å)", "energy_meV_per_magnetic_atom": -0.4}, {"order": "spins opposed in all of the Pu–Pu pairs at 4.36 Å, all at 4.62 Å, all at 6.85 Å and all at 7.04 Å", "energy_meV_per_magnetic_atom": -0.4}, {"order": "spins opposed in all of the Pu–Pu pairs at 4.36 Å, none at 4.62 Å, all at 6.85 Å and none at 7.04 Å", "energy_meV_per_magnetic_atom": -0.4}, {"order": "parallel spins", "energy_meV_per_magnetic_atom": 0}]}, "ground_state": {"method": "r²SCAN+rVV10", "program": "dft", "energy_above_hull_meV_per_atom": 78}, "notes_on_the_results": {"notes": ["By their coarse meshes of k-points, the list's energies can be several meV off.", "The lowest orders that were compared lie within 1 meV per magnetic atom of each other, so in this method the crystal would order only below about 10 K, if at all, unless other pairs of spins couple more strongly.", "The magnetic order is undecided, since the lowest states are too close to rank with confidence. One of them has a net moment of 10.0 μB per formula unit, and the values are for another. Spins are opposed in all of the Pu–Pu pairs at 4.36 Å and in all at 4.62 Å. The spins form alternating (010) layers, 4.4 to 4.6 Å apart.", "This is the lowest state found from 16 collinear starts. The list's distances and energies, per Pu, are from rougher runs with fewer k-points, on the structure relaxed from parallel spins. With the full k-points, and relaxed only where that promised a gain, this state lies 0.2 meV per Pu below parallel spins. Relaxing this order promised next to no gain, so its structure is the one to which the parallel start relaxed. The order that is lowest in the list has no final run to set against this one, so the pattern of the opposed spins is in doubt. The gap depends on the order: in r²SCAN+rVV10 and on the same k-points, another state, with a net moment of 10.0 μB per formula unit, has a gap that is 0.17 eV narrower. The list leaves out further states, from −0.4 up."]}}